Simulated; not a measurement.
{"formula": "CrNi6Rh2", "space_group": "C2/m", "property": "orbital make-up of the electronic states", "method": {"name": "r²SCAN, with Löwdin's projections of the states", "program": "our DFT code", "known_error": "In our tests on 61 crystals, our DFT code and VASP agreed within 0.05 eV on a centre and 1 point on a share nine times in ten, but another choice of orbitals often changes a share by 10 to 60% of itself, and typically moves a centre by 0.1 eV, or by 0.3 for an early metal's d and 0.7 for a metal's p."}, "notes": ["Our DFT code projects the states on free atoms' orbitals, made orthogonal by Löwdin's method, and our own script averages over energy, so counts and shares are approximate.", "A shell's centre is the mean energy of the middle 80% of its filled states, over all its element's atoms, and its marks are the means around their 10% and 90% points. Its count includes its share of the bonds, so a formally empty shell has one too.", "Energies are from the Fermi level, and states are counted down to −12 eV, or −17 for Cr 3d. A shell may have gaps between its marks, so its centre is a mean and needn't be a level. Weight in a distant band can pull a mark far out, and the centre too.", "Densities of states are of both spins, and are converged to about 5%, except beside narrow peaks and in dips. Those at the Fermi level are averaged over about 0.1 eV, so beside a steep edge they take in its tail.", "The rest of the states lies in shells that aren't named, such as most elements' outer s, or in no orbital, as between the atoms. Most metals' empty p shells aren't projected on, so their neighbours' counts and shares take in part of that weight.", "The remaining notes are on the crystal's structure and ground state.", "r²SCAN puts the magnetic metals Cr, Fe and Co too low in energy beside many of their compounds, so one that has been made can seem unstable, most of all where that element is among its competing phases.", "A non-collinear magnetic order, of which none was calculated, may be lower.", "r²SCAN can give a metal moments that are too large, or that the real one lacks, and can choose the wrong order."], "caution": "The crystal's structure or ground state is in some doubt; see the notes after the results.", "structure": {"cell": {"a": 8.085, "b": 3.581, "c": 7.637, "beta": 108.89}, "sites": [["Cr", "2a", 0, 0, 0], ["Ni", "4i", -0.0003, 0, 0.6616], ["Ni", "4i", 0.3343, 0, 0.1154], ["Ni", "4i", 0.338, 0, 0.4489], ["Rh", "4i", 0.3315, 0, 0.7749]], "relaxed_in": "r²SCAN", "starting_structure": "a calculated one from the Alexandria database"}, "values": {"filled_shells": {"Cr 3d": {"electrons_per_atom": 5.0, "centre_eV": -2.55, "lower_mark_eV": -4.9, "upper_mark_eV": -0.5}, "Ni 3d": {"electrons_per_atom": 8.8, "centre_eV": -2.25, "lower_mark_eV": -4.3, "upper_mark_eV": -0.7}, "Rh 4d": {"electrons_per_atom": 8.4, "centre_eV": -3.25, "lower_mark_eV": -5.2, "upper_mark_eV": -0.8}}, "states_at_the_fermi_level_per_eV_per_atom": 1.2, "mean_states_per_eV_per_atom_in_ranges_from_the_fermi_level": {"−1.5 to 0 eV": 1.61, "−0.3 to 0 eV": 1.06, "0 to 0.3 eV": 1.21, "0 to 1.5 eV": 0.76}, "shares_at_the_fermi_level_percent": {"Ni 3d": 67, "Rh 4d": 14, "Cr 3d": 11, "the rest": 8}, "states_at_the_fermi_level_per_eV_per_atom_of_its_element": {"Cr 3d": 1.17, "Ni 3d": 1.2, "Rh 4d": 0.76}}, "ground_state": {"method": "r²SCAN", "program": "our DFT code", "energy_above_hull_meV_per_atom": 59, "magnetic_order": "ferrimagnetic", "kind_of_order_is_decided_in_this_method": false}, "notes_on_the_results": {"notes": ["Within 1.5 eV of the Fermi level the density of states, per eV and atom and averaged over about 0.1 eV, is highest (2.21) at −1.00 eV. Within 1.5 eV of the Fermi level it is lowest (0.33) at +1.35 eV.", "The remaining notes are on the crystal's structure and ground state.", "The magnetic order is undecided, since the lowest states are too close to rank with confidence."]}, "run_times": {"this_property": ["Our DFT code, r²SCAN single point with density of states (9 atoms, 11×11×11 k-mesh, 21×21×21 k-mesh for the density of states, spin-polarised): 4.2 min on 16 vCPUs (AMD EPYC)."]}}